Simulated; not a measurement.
{"formula": "CsInBr3", "space_group": "P-1", "property": "orbital make-up of the electronic states", "method": {"name": "r²SCAN+rVV10, with Löwdin's projections of the states", "program": "our DFT code", "known_error": "In our tests on 61 crystals, our DFT code and VASP agreed within 0.05 eV on a centre and 1 point on a share nine times in ten, but another choice of orbitals often changes a share by 10 to 60% of itself, and typically moves a centre by 0.1 eV, or by 0.3 for an early metal's d and 0.7 for a metal's p."}, "notes": ["Our DFT code projects the states on free atoms' orbitals, made orthogonal by Löwdin's method, and our own script averages over energy, so counts and shares are approximate.", "A shell's centre is the mean energy of the middle 80% of its filled states, over all its element's atoms, and its marks are the means around their 10% and 90% points. Its count includes its share of the bonds, so a formally empty shell has one too.", "Energies are from the valence-band top, and states are counted down to −17 eV. A shell may have gaps between its marks, so its centre is a mean and needn't be a level. Weight in a distant band can pull a mark far out, and the centre too.", "The shares of the highest filled and the lowest empty state are means over any states that are degenerate with them. Those within 0.3 eV can differ, since a flatter band nearby can outweigh that state.", "The rest of the states lies in shells that aren't named, such as most elements' outer s, or in no orbital, as between the atoms. Most metals' empty p shells aren't projected on, so their neighbours' counts and shares take in part of that weight.", "The empty d shell of Cs isn't projected on, so the other atoms' shares take in part of that weight.", "These states are calculated without spin–orbit coupling, which would split Br 4p, Cs 5p and In 5p.", "The remaining notes are on the crystal's structure and ground state.", "The gap of a halide in r²SCAN+rVV10 is typically 25 to 35% too narrow, by our tests."], "structure": {"cell": {"a": 6.074, "b": 7.888, "c": 9.103, "alpha": 103.92, "beta": 95.96, "gamma": 100.98}, "sites": [["Cs", "2i", 0.1865, 0.1774, 0.3235], ["In", "2i", 0.3316, 0.3965, 0.8804], ["Br", "2i", 0.0401, 0.7487, 0.0412], ["Br", "2i", 0.2477, 0.5509, 0.6661], ["Br", "2i", 0.384, 0.1023, 0.6961]], "relaxed_in": "r²SCAN+rVV10", "starting_structure": "a calculated one from the Alexandria database"}, "values": {"filled_shells": {"Cs 5p": {"electrons_per_atom": 6.0, "centre_eV": -6.77, "lower_mark_eV": -6.8, "upper_mark_eV": -6.7}, "In 5s": {"electrons_per_atom": 1.1, "centre_eV": -4.53, "lower_mark_eV": -9.7, "upper_mark_eV": -1.0}, "In 5p": {"electrons_per_atom": 1.5, "centre_eV": null, "lower_mark_eV": null, "upper_mark_eV": -0.5}, "Br 4p": {"electrons_per_atom": 5.5, "centre_eV": -1.41, "lower_mark_eV": -3.0, "upper_mark_eV": -0.6}}, "shares_within_0.3_eV_of_the_valence_band_top_percent": {"Br 4p": 68, "In 5p": 17, "In 5s": 12, "the rest": 3}, "shares_within_0.3_eV_of_the_conduction_band_bottom_percent": {"In 5s": 54, "Br 4p": 33, "In 5p": 2, "the rest": 11}, "shares_of_the_highest_filled_state_percent": {"Br 4p": 65, "In 5p": 19, "In 5s": 13, "the rest": 3}, "shares_of_the_lowest_empty_state_percent": {"In 5s": 49, "Br 4p": 29, "In 5p": 4, "the rest": 17}}, "ground_state": {"method": "r²SCAN+rVV10", "program": "our DFT code", "energy_above_hull_meV_per_atom": 32, "magnetic_order": "none"}, "notes_on_the_results": {"notes": ["Part of In 5p lies far down, among the s bands, which pull its lower mark down to −13.9 eV, and can pull its centre too, which comes out at −4.12 eV, so neither is given as a value.", "The highest energy at which Cs 5p holds most of the states is −6.70 eV, and the next band begins 1.45 eV above that.", "The remaining notes are on the crystal's structure and ground state.", "Another structure of this formula, one built by analogy with a form of KInBr₃, in space group P-3, lies 23 meV per atom below the crystal."]}, "run_times": {"this_property": ["Our DFT code, r²SCAN+rVV10 single point with density of states (10 atoms, 60 k-points, 560-point k-mesh for the density of states): 37 s on 16 vCPUs (AMD EPYC)."]}}